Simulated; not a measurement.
{"formula": "LaZnInTe3", "space_group": "P2_1/m", "property": "Bader charges", "method": {"name": "r²SCAN+rVV10, with Bader's analysis of the density", "program": "our DFT code", "known_error": "In our tests on over 100 crystals, our DFT code's and VASP's mean charges of an element differed by 0.01 e in the median, and by about 0.3 e at most, in perchlorates, where our DFT code's match a calculation with all the electrons."}, "notes": ["Sites are numbered by element in the order of the structure's list, and are given only where an element's atoms differ by 0.05 e or more.", "A Bader charge is not an oxidation state: in a salt it's usually smaller, and in an alloy it also counts how the atoms share the space.", "Our own script averages the atoms' charges, and gives any maximum of the density on a bond between two like atoms of a non-metal or metalloid to those atoms.", "The values leave out spin–orbit coupling.", "The remaining notes are on the crystal's structure and ground state.", "Without spin–orbit coupling, a narrow gap in r²SCAN+rVV10 of a compound of Sb, Te, Hg or Tl can be too wide as well as too narrow."], "caution": "The crystal's structure or ground state is in some doubt; see the notes after the results.", "values": {"mean_charges_e": {"La": 1.7, "Zn": 0.54, "In": 0.58, "Te": -0.94}, "charges_of_unlike_sites_e": {"Te1": -1.12, "Te2": -0.76, "Te3": -0.94}, "mean_basin_volumes_Å3": {"La": 23.4, "Zn": 16.4, "In": 30.2, "Te": 44.1}}, "structure": {"cell": {"a": 9.597, "b": 4.447, "c": 9.994, "beta": 103.04}, "sites": [["La", "2e", 0.1707, 0.25, 0.155], ["Zn", "2e", 0.5854, 0.25, 0.6047], ["In", "2e", 0.6939, 0.25, 0.2121], ["Te", "2e", 0.0635, 0.25, 0.8248], ["Te", "2e", 0.3013, 0.25, 0.4879], ["Te", "2e", 0.5974, 0.25, 0.8718]], "relaxed_in": "r²SCAN+rVV10", "starting_structure": "a calculated one from the Open Quantum Materials Database"}, "ground_state": {"method": "r²SCAN+rVV10", "program": "our DFT code", "energy_above_hull_meV_per_atom": 132, "magnetic_order": "none"}, "notes_on_the_results": {"notes": ["The basins leave out 3% of the cell, where the density is under 0.001 electrons per bohr³.", "The remaining notes are on the crystal's structure and ground state.", "The crystal's relaxation moved far from the starting structure."]}, "run_times": {"this_property": ["Our DFT code, r²SCAN+rVV10 single point with Bader charges (12 atoms, 90 k-points): 9 s on 16 vCPUs (AMD EPYC)."]}}